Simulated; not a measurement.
{"formula": "C18H14N2O4", "space_group": "P-1", "property": "orbital make-up of the electronic states", "method": {"name": "r²SCAN+rVV10, with Löwdin's projections of the states", "program": "our DFT code", "known_error": "In our tests on 61 crystals, our DFT code and VASP agreed within 0.05 eV on a centre and 1 point on a share nine times in ten, but another choice of orbitals often changes a share by 10 to 60% of itself, and typically moves a centre by 0.1 eV, or by 0.3 for an early metal's d and 0.7 for a metal's p."}, "notes": ["Our DFT code projects the states on free atoms' orbitals, made orthogonal by Löwdin's method, and our own script averages over energy, so counts and shares are approximate.", "A shell's centre is the mean energy of the middle 80% of its filled states, over all its element's atoms, and its marks are the means around their 10% and 90% points. Its count includes its share of the bonds, so a formally empty shell has one too.", "What a shell has below the lowest energy that is counted, as in the 2s bands of N, O and F, is left out, so its count can be short.", "Energies are from the valence-band top, and states are counted down to −12 eV. A shell may have gaps between its marks, so its centre is a mean and needn't be a level. Weight in a distant band can pull a mark far out, and the centre too.", "The shares of the highest filled and the lowest empty state are means over any states that are degenerate with them. Those within 0.3 eV can differ, since a flatter band nearby can outweigh that state.", "The rest of the states lies in shells that aren't named, such as most elements' outer s, or in no orbital, as between the atoms.", "The remaining notes are on the crystal's structure and ground state.", "In a crystal of molecules, the gap in r²SCAN+rVV10 was typically 35 to 45% narrower than by G₀W₀ in our tests."], "values": {"filled_shells": {"C 2p": {"electrons_per_atom": 2.7, "centre_eV": -4.46, "lower_mark_eV": -9.4, "upper_mark_eV": -0.6}, "H 1s": {"electrons_per_atom": 0.7, "centre_eV": -5.54, "lower_mark_eV": -9.7, "upper_mark_eV": -2.5}, "O 2p": {"electrons_per_atom": 4.7, "centre_eV": -2.95, "lower_mark_eV": -7.3, "upper_mark_eV": -0.2}, "N 2p": {"electrons_per_atom": 3.6, "centre_eV": -3.81, "lower_mark_eV": -9.6, "upper_mark_eV": -0.6}}, "shares_within_0.3_eV_of_the_valence_band_top_percent": {"O 2p": 57, "C 2p": 39, "N 2p": 1, "the rest": 2}, "shares_within_0.3_eV_of_the_conduction_band_bottom_percent": {"C 2p": 70, "N 2p": 26, "O 2p": 1, "the rest": 3}, "shares_of_the_highest_filled_state_percent": {"C 2p": 96, "O 2p": 3, "the rest": 1}, "shares_of_the_lowest_empty_state_percent": {"C 2p": 68, "N 2p": 27, "O 2p": 1, "the rest": 3}}, "structure": {"cell": {"a": 6.678, "b": 6.759, "c": 8.209, "alpha": 99.3, "beta": 96.85, "gamma": 106.54}, "sites": [["C", "2i", 0.0279, 0.419, 0.0404], ["C", "2i", 0.0413, 0.8339, 0.7817], ["C", "2i", 0.101, 0.6871, 0.8586], ["C", "2i", 0.211, 0.3636, 0.0192], ["C", "2i", 0.2573, 0.2114, 0.0979], ["C", "2i", 0.3094, 0.5409, 0.5105], ["C", "2i", 0.3582, 0.391, 0.5905], ["C", "2i", 0.3943, 0.8047, 0.3257], ["C", "2i", 0.4499, 0.6502, 0.4188], ["H", "2i", 0.1394, 0.916, 0.702], ["H", "2i", 0.1612, 0.5744, 0.5166], ["H", "2i", 0.1941, 0.9613, 0.291], ["H", "2i", 0.2476, 0.6578, 0.8379], ["H", "2i", 0.2475, 0.3027, 0.6591], ["H", "2i", 0.3185, 0.4345, 0.9413], ["H", "2i", 0.3946, 0.1606, 0.0798], ["O", "2i", 0.2259, 0.8534, 0.3635], ["O", "2i", 0.4963, 0.8755, 0.222], ["N", "2i", 0.1349, 0.1159, 0.1973]], "relaxed_in": "r²SCAN+rVV10", "starting_structure": "a measured one from the Crystallography Open Database"}, "ground_state": {"method": "r²SCAN+rVV10", "program": "our DFT code", "energy_above_hull_meV_per_atom": 194, "magnetic_order": "none"}, "run_times": {"this_property": ["Our DFT code, r²SCAN+rVV10 single point with density of states (38 atoms, 4×4×4 k-mesh, 567-point k-mesh for the density of states): 68 s on 16 vCPUs (AMD EPYC)."]}}